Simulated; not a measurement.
{"formula": "LiAlSi4O10", "space_group": "P2/c", "property": "lattice thermal conductivity", "of": {"temperature_K": 300}, "method": {"name": "the phonons' Boltzmann equation by relaxation times, with three-phonon and isotope scattering, and wave-like tunnelling between branches, on forces from r²SCAN", "program": "The DFT code and phono3py 4.13, with our own scripts for the force constants", "known_error": "In our tests near 300 K, some in PBEsol, crystals that were too anharmonic for this method or had imaginary modes came out at 0.3 to 4 times the measured value."}, "notes": ["An element's sites are numbered in the order in which the structure lists them.", "Wavevectors q are in the reciprocal axes of the conventional cell.", "The remaining notes are on the crystal's structure and ground state.", "The gap in r²SCAN is typically 20 to 30% too narrow, by our tests."], "caution": "Some of these results are doubtful; see the notes after them.", "values": {"conductivity_W_per_m_K": null}, "structure": {"cell": {"a": 7.656, "b": 5.138, "c": 11.794, "beta": 113.05}, "sites": [["Li", "2e", 0, 0.2558, 0.25], ["Al", "2e", 0, 0.7561, 0.25], ["Si", "4g", 0.2891, 0.4836, 0.4981], ["Si", "4g", 0.2891, 0.0135, 0.1477], ["O", "2b", 0.5, 0.5, 0], ["O", "2f", 0.5, 0.9669, 0.25], ["O", "4g", 0.1333, 0.4657, 0.8616], ["O", "4g", 0.1348, 0.0219, 0.7075], ["O", "4g", 0.2522, 0.1927, 0.5368], ["O", "4g", 0.2688, 0.3077, 0.095]], "relaxed_in": "r²SCAN", "starting_structure": "a measured one from the Crystallography Open Database"}, "ground_state": {"method": "r²SCAN", "program": "dft", "energy_above_hull_meV_per_atom": 4, "magnetic_order": "none"}, "notes_on_the_results": {"notes": ["The conductivity isn't settled, since the fitted force constants give imaginary phonons, among them one of 10i cm⁻¹ at q = (1/3, 0, −1/2) (in the Brillouin zone of P2/c), with 68% of its kinetic energy on O (20% on O6 and 17% on O5) and 25% on Si (13% on Si1 and 12% on Si2), which may be the fit's error or a real instability.", "With the imaginary modes simply left out, phono3py gives 3.7 W/(m K) at 300 K, as a mean over directions, with principal values from 3.6 to 3.9. That is by relaxation times and tunnelling, and without four-phonon scattering. It may be far off, and counts as no value. In our test in DFT, five real crystals with modes of up to 110i cm⁻¹ came out at 0.3 to 1.9 times their measured conductivities.", "In its harmonic spectrum, by frozen waves, a mode at Γ or on the zone's boundary is too soft, beside the calculation's noise, to be sure of its frequency or that it's real."]}, "run_times": {"this_property": ["Drawing of randomly displaced supercells: 4 s on 4 vCPUs (AMD EPYC).", "r²SCAN single point, 74 runs: from 5 s (96 atoms, 2 k-points) to 30 s (160 atoms, 6 k-points) on 16 vCPUs (AMD EPYC), summing to 16 min.", "r²SCAN DFPT permittivity and Born charges with their ground state (32 atoms, 24 k-points, further k-points of its own for the field's response): 18 s on 16 vCPUs (AMD EPYC).", "phono3py, harmonic phonons, after a fit of force constants to given forces (32 atoms, 189 q-points): 5.1 min on 16 vCPUs (AMD EPYC).", "phono3py, phonon Boltzmann transport by relaxation times with three-phonon scattering, after a fit of force constants to given forces (32 atoms, 189 q-points): 7.3 min on 16 vCPUs (AMD EPYC).", "Together these used 7.8 vCPU-hours."]}}